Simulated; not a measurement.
{"formula": "Sr10Al4Si6O", "space_group": "Immm", "property": "relaxed structure and formation energy", "method": {"name": "r²SCAN", "program": "dft", "known_error": "On alloys and other crystals with few anions or none in our tests, it missed measured formation enthalpies by 0.05 eV per atom and volumes by 1.5% on average."}, "notes": ["A learned potential took the relaxation's first steps, and DFT finished it. No distortion of lower symmetry was looked for, except any that an order of spins or orbitals brings, so the crystal may be unstable against one.", "The hull is built from a list of measured and predicted phases of these elements, in the same method. Most of those were relaxed by a learned potential and then loosely by DFT, which in a few left the potential's cell as it was.", "The states at the Fermi level are averaged over about 0.1 eV.", "A label such as Sr1 counts that element's sites, in the structure's order.", "Our list of phases has no other structure of this formula, so none was compared."], "values": {"formation_energy_eV_per_atom": -0.717, "energy_above_hull_meV_per_atom": 11, "cohesive_energy_eV_per_atom": 3.73, "band_gap_eV": 0.0, "states_at_fermi_level_per_eV_per_atom": 0.16, "unenhanced_sommerfeld_coefficient_mJ_per_K2_per_mol_of_atoms": 0.38, "density_g_per_cm3": 3.26, "volume_Å3_per_atom": 28.3, "magnetic_order": "none", "dimensions_of_bonding": 3, "is_polar": false, "nearest_neighbours_Å": {"Sr–O": 2.41, "Al–Si": 2.45, "Sr–Si": 3.24, "Sr–Al": 3.31}, "neighbours": {"Sr1": "8 Al at 3.45 Å, 4 Si at 3.61 Å and 6 Sr (4 at 4.18 and 2 at 4.19 Å)", "Sr2": "2 O at 2.41 Å (180° apart) and 4 Si at 3.40 Å", "Sr3": "1 O at 2.49 Å, 4 Si at 3.42 Å, 4 Al at 3.45 Å and 7 Sr at 3.46 to 4.19 Å", "Sr4": "1 O at 2.86 Å and 5 Si (4 at 3.42 and 1 at 3.68 Å)", "Sr5": "5 Si (1 at 3.24, 2 at 3.36 and 2 at 3.41 Å), 2 Al at 3.31 Å and 7 Sr at 3.96 to 4.33 Å", "Al": "2 Si at 2.45 and 2.51 Å, 1 Al at 2.61 Å and 6 Sr (2 at 3.31 and 4 at 3.45 Å)", "Si1": "2 Al at 2.51 Å (113° apart) and 7 Sr (4 at 3.36, 2 at 3.61 and 1 at 3.68 Å)", "Si2": "1 Al at 2.45 Å and 8 Sr at 3.24 to 3.42 Å", "O": "6 Sr (2 at 2.41, 2 at 2.49 and 2 at 2.86 Å) [OSr₆ octahedron, uneven bonds]"}, "lowest_mixture_of_other_formulas": [{"formula": "Sr3Al2Si2", "space_group": "Immm", "share_of_atoms": 0.667, "formation_energy_eV_per_atom": -0.483, "structure_is_from": "the Materials Project"}, {"formula": "Sr3SiO", "space_group": "Pnma", "share_of_atoms": 0.238, "formation_energy_eV_per_atom": -1.487, "structure_is_from": "the Materials Project"}, {"formula": "SrSi", "space_group": "Cmcm", "share_of_atoms": 0.095, "formation_energy_eV_per_atom": -0.547, "structure_is_from": "the Materials Project"}], "energy_above_that_mixture_meV_per_atom": 11}, "structure": {"cell": {"a": 4.827, "b": 13.344, "c": 18.454}, "sites": [["Sr", "2a", 0, 0, 0], ["Sr", "2c", 0.5, 0.5, 0], ["Sr", "4g", 0, 0.3137, 0], ["Sr", "4j", 0.5, 0, 0.3451], ["Sr", "8l", 0, 0.1622, 0.1936], ["Al", "8l", 0, 0.3427, 0.4293], ["Si", "4j", 0.5, 0, 0.1456], ["Si", "8l", 0, 0.179, 0.3687], ["O", "2d", 0.5, 0, 0.5]], "relaxed_in": "r²SCAN", "before_relaxation": {"source": "a calculated one from the Materials Project", "space_group": "Immm", "cell": {"a": 4.837, "b": 13.359, "c": 18.498}, "sites": [["Sr", "2a", 0, 0, 0], ["Sr", "2c", 0.5, 0.5, 0], ["Sr", "4g", 0, 0.3129, 0], ["Sr", "4j", 0.5, 0, 0.3436], ["Sr", "8l", 0, 0.163, 0.1932], ["Al", "8l", 0, 0.3426, 0.4294], ["Si", "4j", 0.5, 0, 0.1456], ["Si", "8l", 0, 0.1782, 0.3682], ["O", "2d", 0.5, 0, 0.5]]}}, "notes_on_the_results": {"notes": ["The formation energy is relative to fcc Sr (ferromagnetic in r²SCAN, unlike the real metal; the moments lower it by about 8 meV per atom), fcc Al, diamond Si and O₂ molecules.", "The relaxed crystal is itself among the listed phases, one from the Materials Project, and the Materials Project or the COD lists a sample in its space group.", "No moments survive from a start with parallel spins."]}, "run_times": {"relaxation_and_ground_state": ["r²SCAN single point (21 atoms, 24 k-points, spin-polarised): 32 s on 4 vCPUs (AMD EPYC).", "r²SCAN single point, 3 runs (21 atoms): from 11 s (81 k-points, light settings) to 31 s (81 k-points, spin-polarised, light settings) on 16 vCPUs (AMD EPYC), summing to 61 s.", "r²SCAN relaxation (21 atoms, 81 k-points, 6 steps): 48 s on 16 vCPUs (AMD EPYC).", "r²SCAN single point with band energies (21 atoms, 81 k-points, bands at 100 k-points): 32 s on 16 vCPUs (Intel Xeon).", "Together these used 40 vCPU-minutes."]}}